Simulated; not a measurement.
{"formula": "Na2AuSb", "space_group": "Cmcm", "property": "lattice thermal conductivity", "of": {"temperature_K": 300}, "method": {"name": "the phonons' Boltzmann equation with three-phonon, four-phonon and isotope scattering, and wave-like tunnelling between branches, on forces from r²SCAN+rVV10", "program": "The DFT code, phono3py 4.13 and FourPhonon 1.3, with our own scripts for the force constants", "known_error": "In our test of r²SCAN near 300 K on 7 crystals with such strongly damped phonons, it was typically a factor of 1.4 from the measured value, and mostly too low."}, "notes": ["The conductivity is a mean over directions, for the perfect lattice as it is at 0 K, whether or not that survives to this temperature.", "The force constants were fitted to the forces in 140 randomly displaced supercells, with Born charges found by perturbation theory with r²SCAN.", "The strongest bonds set the cubic forces' share, which says little of a loosely held atom.", "The carriers' medians are weighted by the heat that each mode carries, and that of the free path needn't be the product of the other two. These medians follow whichever modes still carry the heat, so more scattering can raise them.", "Branches are counted from the lowest at each wavevector.", "The phonons' mesh has 1,386 wavevectors, and a listed mode's share of the heat is that of all its equivalent wavevectors together. The modes nearest Γ also stand for the longer waves that the mesh misses, so their shares, and those of the lowest frequencies, depend on the mesh. The four-phonon rates are sampled at random, so the lifetime and share of a mode that is scattered mostly that way can be far off.", "Tunnelling between branches is in the conductivity, and is left out of the shares of the heat and of the medians.", "Wavevectors q are in the reciprocal axes of the conventional cell.", "The values leave out spin–orbit coupling.", "The remaining notes are on the crystal's structure and ground state.", "Without spin–orbit coupling, a narrow gap in r²SCAN+rVV10 of a compound of Sb, Te, Hg or Tl can be too wide as well as too narrow.", "With spin–orbit coupling a gap in r²SCAN+rVV10 is usually too narrow, so it needn't be nearer the real one than the gap without."], "caution": "Some of these results are doubtful; see the notes after them.", "structure": {"cell": {"a": 9.181, "b": 7.519, "c": 5.82}, "sites": [["Na", "8g", 0.1784, 0.3365, 0.25], ["Au", "4a", 0, 0, 0], ["Sb", "4c", 0, 0.7019, 0.25]], "relaxed_in": "r²SCAN+rVV10", "starting_structure": "a measured one from the Crystallography Open Database"}, "values": {"conductivity_W_per_m_K": 0.92, "conductivity_by_axis_W_per_m_K": {"a": 0.88, "b": 0.75, "c": 1.1}, "isotopically_pure_conductivity_W_per_m_K": 0.92, "conductivity_in_100_nm_grains_W_per_m_K": 0.72, "conductivity_by_axis_within_one_100_nm_grain_W_per_m_K": {"a": 0.67, "b": 0.55, "c": 0.95}, "frequency_below_which_heat_is_carried_in_100_nm_grains_cm-1": {"50%": 30, "90%": 132}, "percent_of_heat_by_the_lowest_three_branches_in_100_nm_grains": 62, "lattice_thermal_diffusivity_mm2_per_s": 0.58, "isochoric_heat_capacity_MJ_per_m3_K": 1.6, "heat_carriers": {"median_free_path_nm": 15, "median_speed_km_per_s": 1.4, "median_lifetime_ps": 11, "percent_of_heat_capacity_that_carries_half_the_heat": 0.8}, "frequency_below_which_heat_is_carried_cm-1": {"50%": 25, "90%": 119}, "percent_of_heat_by_frequency_cm-1": {"0 to 20": 40, "20 to 40": 31, "40 to 60": 5, "60 to 80": 8, "80 to 100": 2, "100 to 120": 3, "120 to 140": 4, "140 to 160": 3, "over 160": 3}, "percent_of_heat_by_branch": {"1": 26, "2": 29, "3": 16, "4": 1, "5": 4, "6": 5, "7 to 24": 19}, "modes_that_carry_the_most_heat": [{"branch": 2, "at": "q = (1/7, 1/9, 1/11)", "equivalent_wavevectors": 8, "frequency_cm-1": 17, "speed_km_per_s": 2.1, "lifetime_ps": 32, "percent_of_heat": 3.0}, {"branch": 3, "at": "q = (1/7, 0, 0)", "equivalent_wavevectors": 2, "frequency_cm-1": 16, "speed_km_per_s": 2.8, "lifetime_ps": 52, "percent_of_heat": 2.9}, {"branch": 2, "at": "q = (0, 0, 1/11)", "equivalent_wavevectors": 2, "frequency_cm-1": 11, "speed_km_per_s": 2.0, "lifetime_ps": 98, "percent_of_heat": 2.8}, {"branch": 2, "at": "q = (0, 1/9, 0)", "equivalent_wavevectors": 2, "frequency_cm-1": 10, "speed_km_per_s": 2.0, "lifetime_ps": 93, "percent_of_heat": 2.4}, {"branch": 1, "at": "q = (1/7, 1/9, 0)", "equivalent_wavevectors": 4, "frequency_cm-1": 12, "speed_km_per_s": 1.8, "lifetime_ps": 56, "percent_of_heat": 2.1}, {"branch": 2, "at": "q = (1/7, 1/9, 0)", "equivalent_wavevectors": 4, "frequency_cm-1": 14, "speed_km_per_s": 1.8, "lifetime_ps": 52, "percent_of_heat": 2.0}, {"branch": 3, "at": "q = (0, 1/9, 0)", "equivalent_wavevectors": 2, "frequency_cm-1": 15, "speed_km_per_s": 2.9, "lifetime_ps": 36, "percent_of_heat": 2.0}, {"branch": 3, "at": "q = (1/7, 1/9, 1/11)", "equivalent_wavevectors": 8, "frequency_cm-1": 25, "speed_km_per_s": 2.5, "lifetime_ps": 13, "percent_of_heat": 1.8}], "heat_capacity_weighted_anharmonic_linewidth_percent_of_frequency": 5.8, "cubic_forces_at_classical_thermal_displacements_percent_of_harmonic": 27, "four_phonon_percent_of_heat_carrying_phonons_scattering": 21, "tunnelling_percent_of_conductivity": 13}, "ground_state": {"method": "r²SCAN+rVV10", "program": "dft", "energy_above_hull_meV_per_atom": 0, "magnetic_order": "none"}, "notes_on_the_results": {"notes": ["The conductivity would be 25% higher without four-phonon scattering, and 1% lower in the relaxation-time approximation.", "Our own correction for the longest sound waves, which phono3py's mesh samples poorly, gives 11% of the conductivity.", "The grains' walls are taken to scatter every phonon. The conductivity in grains includes 0.12 W/(m K) of tunnelling, which was calculated again with the walls' scattering added to the modes' widths. The values by axis within one grain include tunnelling.", "Tunnelling isn't calculated again for the mean values without four-phonon scattering and with one isotope of each element, but is held at 0.12 W/(m K).", "By the fitted force constants, the lowest optical mode at Γ is 40 cm⁻¹, moving the atoms mostly along a, with 98% of its kinetic energy on Au; and the lowest mode of the waves that double the cell, at q = (0, 0, 1/2), is 30 cm⁻¹, moving the atoms mostly along a, with 85% of its kinetic energy on Au and 12% on Sb. Under 40 cm⁻¹ the fit can be off by tens of cm⁻¹, and can hide a weak instability. A mode can be low because its atoms are heavy, so these shares needn't show which atom is held most loosely.", "At 300 K its phonons are strongly damped. Heat then also shifts their frequencies, which is left out, and can change the value by a third or more.", "A separate calculation of its harmonic spectrum, by frozen waves, found no imaginary mode at its own wavevectors."]}, "run_times": {"this_property": ["Drawing of randomly displaced supercells: 1 s on 4 vCPUs (AMD EPYC).", "r²SCAN+rVV10 single point, 144 runs: from 10 s (24 atoms, 30 k-points) to 75 s (40 atoms, 72 k-points) on 16 vCPUs (AMD EPYC), summing to 51 min.", "r²SCAN DFPT permittivity and Born charges with their ground state (8 atoms, 192 k-points, 1,200-point k-mesh for the density and further k-points of its own for the field's response): 89 s on 16 vCPUs (AMD EPYC).", "phono3py and FourPhonon, phonon Boltzmann transport with three-phonon scattering and randomly sampled four-phonon processes, after a fit of force constants to given forces (8 atoms, 1,386 three-phonon q-points): 5.2 min on 16 vCPUs (AMD EPYC).", "Together these used 15 vCPU-hours."]}}